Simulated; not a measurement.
{"film": "Ni2Si", "face": "δ-Ni₂Si(100)", "precursor": "Ni(tmeda)Cl2", "co_reactants": ["Si3H8"], "abbreviations": {"tmeda": "tetramethylethylenediamine, C6H16N2"}, "about": "A calculated cycle of thermal atomic layer deposition (ALD), in growth on one face of the film itself, so it says nothing of nucleation on another material. Its values are calculated, and use a measurement only where they say so. The precursor and the process may never have been tried, and volatility wasn't calculated. * marks an adsorbed species, (g) a gas and (s) a solid. Formulas show which atoms are joined, and no multiple bonds.", "caveat": "In rev-vdW-DF2's tests of this slab with Cl, CO and an adatom, a finer k-mesh than the energies' moved an energy of adsorption by up to 0.007 eV (0.5%), a wider cell (where the site was the same) by 0.009 eV (0.7%), and more held layers by 0.07 eV (5.0%), where the percentages are of those energies' mean size. The film is taken to be this form of the crystal, though it may grow in another, or be amorphous.", "series": ["Thermal ALD on δ-Ni₂Si(100) with Si3H8, in which the metal's precursor changes", "Thermal ALD on δ-Ni₂Si(100) from Ni(tmeda)Cl2, in which the co-reactant changes", "Thermal ALD from Ni(tmeda)Cl2 and Si3H8, in which the film or its face changes"], "conditions": "Ni(tmeda)Cl2 at 10 Pa for 2 s, then Si3H8 at 100 Pa for 10 s, each followed by 5 s in vacuum.", "method": {"slab": "The slab was cut from the crystal at rev-vdW-DF2's lattice (a = 5.016, b = 3.715, c = 7.040 Å), and is 6.9 Å thick, with its lowest 44% of atoms held and Ni outermost. In rev-vdW-DF2 it had the lowest surface energy, by only 1 to 3%, of 57 endings of 9 low-index faces that aren't polar, each in its smallest cell, at chemical potentials midway between those of the film's equilibria with its two neighbouring solids.", "dft": "Plane-wave PAW DFT in our DFT code. Each adsorbed fragment and each step was calculated alone on a slab about 11 to 14 Å wide. Learned potentials proposed poses and paths, and rev-vdW-DF2 gave the structures and the adsorbates' harmonic vibrations. r²SCAN+rVV10, optB88-vdW and RPBE are single points on those. optB88-vdW is close kin to rev-vdW-DF2, so their agreement shows little. RPBE has no dispersion, and can leave a molecule unbound on those structures, which acts as a false barrier to its landing, so its kinetics means little for bulky precursors.", "network": "The steps were listed by rule: the loss of each ligand, the scissions of small fragments, chosen transfers of H and of ligands, and the ways to volatile products. A step outside that list may be faster. A metal complex or silane that any of our cycles doses is taken only in the pose in which it lands, even where a step makes it on the face. Some have a form that is lower by 0.2 to about 2 eV, so such a step can be far too slow. A larger ligand breaks down only by the one or two routes that a rough search with the learned potential PET-MAD found easiest, and takes H in one order. That choice matters: for one Ru precursor, adding other cycles' carbon fragments cut the growth 7 to 600 times, and the precursor's own deposition thousands of times.", "rates": "Harmonic transition-state theory, on the adsorbates' own modes less a saddle's lowest, with those under 50 cm⁻¹ raised to that, and ideal gases with their full entropy. There's no tunnelling, and equivalent paths count once. Diffusion and a molecule's landing in its adsorbed state are assumed to have no barrier. An atom joins or leaves a solid, with no barrier, as a bare adatom. On a flat face a lone one usually lies well above the solid, so the last ligand may leave more easily at a real step or island. A metal atom can also do so with one of the face's O, as at a kink, and in a further run with one halogen. Either can give etching, which may or may not be real. Where DFT's layers of a compound film's own elements, or of Al or Zn, gather into islands, atoms also pass straight between those and the solids, which can speed etching as well as growth, though a step's values are a lone adatom's. Other atoms first have to leave theirs.", "simulation": "Our own mean-field rate equations, with 15 sites a nm² and nothing fitted to measurements, ran from the clean face for up to 100 cycles. Residues can go on building up for thousands, so even a growth that isn't marked as still changing may later fall, or stop. By-products never return, one with a metal, Si or B but no C or H leaves no faster than its vapour pressure in that functional allows (where it isn't also a reactant, and the calculated solids and 100 Pa of O2 can make it up; RPBE's is often many powers of ten above the others', and can give false etching), and the face keeps its structure. In a cycle, residues stay on top and block the face, and a solid that their chemical potentials favour is only noted. The precursor was also run by itself, on the steps that all its cycles on this face share, and once more with its metal's carbides, nitrides, oxides and phosphides free to grow and one atomic layer of the film within reach. Any carbon of its own can also become graphite, with no barrier, in a third such run, and in no other. In those three its own O, and its N except on a nitride, are crowded as its other fragments are. No other solid has a surface of its own, so the model can miss the growth of an oxide that ends a real window. The cycles ended sooner only where they repeated exactly, or were very slow to integrate. Any others are marked as still changing if their deposit varied by over 5% plus 0.005 atoms a nm² in the last 30, unless they swing. A swing's mean can depend on the time steps. The metal and each calculated compound of the film's two elements can grow, with no barrier to nucleation or to mixing, though a bare metal atom reaches a compound only through its pure solid, and one atomic layer of the earlier film can react in each cycle, or in the whole of a reactant's run by itself. Many windows rest on that depth. Si or B that nothing takes up stays adsorbed, so its dose limits itself by assumption. Bare foreign adatoms that are under 1e-20 a site name no solid, unless the face also holds islands of them, or bare carbon chains.", "crowding": "A fragment's binding weakens as in DFT's layers of it, or of one with the same two or more atoms other than H, and steeply beyond the densest, which a small cell can make too sharp for a large ligand. Any other, and NH3, is raised by the layer's spreading pressure times its van der Waals footprint, and if it's volatile by at most its binding. Any attraction in DFT's layers is left out, unless single atoms gather into islands. A gas with a calculated vapour pressure counts as volatile above 1e-4 Pa, a sharp switch that can itself start or stop the growth. Only this cycle's own layers lend their curves, so another cycle on this face may crowd the same fragment differently. A molecule that may lie on top of the layer takes almost no room, so one that evaporates slowly can pile up past a layer. A metal complex's saddle is raised as its reactants are, and any other by the mean of its two sides. There are no hydrogen bonds between unlike species, so NH3 and H2O are hindered too much. In 5678 of our rev-vdW-DF2 calculations of a fragment or a saddle in a layer of another, made after this rule was chosen, the mean rise was 0.52 eV, and 0.80 eV by this rule, whose mean error was 0.50 eV (77% of the rises' mean size). 40% of those layers were of O, CO, Cl or F, and 75% on pure metals. A full layer can jam, since a step's products need their whole size in it, which can give a false lack of growth. Growth can be very sensitive to those sizes: making one residue 7% smaller cut one cycle's a hundredfold, and giving fragments that differ only in H their own sizes, in place of one, moved some onsets by over 200 K, in several functionals alike. The model also assumes that H crowds only H, that bare metal atoms crowd only each other, that a co-reactant's own O, N, halogen, Si, B, Al or Zn species crowd only each other (but for O beside a halide or oxide precursor), and that all the rest crowd each other. In DFT's layers those groups do crowd each other. The assumption stands in for a real layer's defects and for reactions on top of it, so the groups' amounts can add up to more than a real face holds. One further run has a single group. Where a layer was calculated in two cells, and its lone fragment binds more strongly in the wider one than in the narrower, that gain is left out, as is any smaller repulsion."}, "checks_against_measurements": ["This model missed our pass mark against published processes (70% of each outcome right, and temperatures within 50 K, better than guessing their median and 75% in order). So did an earlier version, whose cases guided its changes. It ran at its own doses, on flat faces, and is fitted to no case, but wasn't built blind to any. Growth counted, self-limited or not, at any temperature that the paper tried, unless one foreign solid stayed favoured. The figures are rev-vdW-DF2's. Its new cases are too few for a pass. Of 6 processes that grew the metal, it grew it in 3, but all of those are just old cases with one more dose. In 6 that grew an oxide or a nitride, it grew no metal, but nothing else either. For 7 precursors, its temperatures of decomposition were a mean 219 K from the published ones (42% of the absolute temperature; +162 K with its sign), or 120 K (23%; +40 K) if their carbon can become graphite, against 85 K for guessing their median. Many of the published ones are only upper bounds, and one is disputed. On the old cases, which are no test of the changes, it grew the metal in 19 of the 24 that did (RPBE in 4, and rev-vdW-DF2 in 2 if every adsorbate crowds every other), and wrongly in 3 of the 11 that didn't. It was off by 78 K (16%; +58 K) in 18 lowest reported temperatures of growth, against 47 K for guessing, and by 267 K (50%; +255 K) in 8 of decomposition, or 126 K (24%; +37 K) with graphite, against 86 K. Temperatures outside 50 to 650 °C count as those ends, and without graphite 9 of the 15 precursors didn't decompose below 650 °C. Most of the processes that grew the metal burn the ligands of Ru, Rh or Ir, and none confirms the model's growth from a chloride, or of a silicide or an aluminide.", "Against the tabulated enthalpies of 26 whole reactions of 12 precursors (halides, carbonyls and RuO₄), for each molecule of precursor, the mean absolute error was 1.57 eV (47% of the mean size) in rev-vdW-DF2, 1.59 (47%) in r²SCAN+rVV10, 1.94 (57%) in optB88-vdW and 1.76 (52%) in RPBE. Every one was too far uphill in every method, so the methods' spread doesn't show this error. VASP repeated three of them in all but RPBE, and was a further 0.05 to 0.36 eV uphill (2% to 13% of the error). In rev-vdW-DF2, 93 differences between them of over 0.3 eV (5.1 on average) were 15% off, and 95% had the right sign. So rev-vdW-DF2 missed our pass mark (0.5 eV and 15%). For 3 that burn two precursors' ligands, the mean absolute error was 5.53 eV (8.9% of the mean size) in rev-vdW-DF2, 4.46 (7.1%) in r²SCAN+rVV10, 5.67 (9.1%) in optB88-vdW and 4.88 (7.8%) in RPBE. So rev-vdW-DF2 missed our pass mark (the same).", "Against 15 barriers of small molecules on Ru, Rh, Ir and NiAl, derived from measurements (three are those of functionals that match molecular beams, one of them RPBE), the mean absolute error was 0.41 eV (46% of the mean size) in rev-vdW-DF2, 0.50 (55%) in r²SCAN+rVV10, 0.35 (39%) in optB88-vdW and 0.16 (18%) in RPBE. On average rev-vdW-DF2 put the 7 from the gas 0.56 eV (77%) too low, the 5 splittings on the surface 0.29 eV (31%) too low and the 3 recombinations 0.28 eV (22%) too high. In rev-vdW-DF2, 29 differences between them of over 0.2 eV (0.87 on average) were 58% off, and 86% had the right sign. So rev-vdW-DF2 missed our pass mark (0.2 eV and 25%, with differences under 50% off and 85% right in sign). RPBE met it. Trends between faces are barely tested. No measured case had a halogen, a precursor or a large ligand, or was on Mo or a silicide.", "Against 9 binding energies of H, O and small molecules on Ru, Rh and Ir, derived from measurements, the mean absolute error was 0.33 eV (29% of the mean size) in rev-vdW-DF2, 0.49 (43%) in r²SCAN+rVV10, 0.33 (29%) in optB88-vdW and 0.29 (25%) in RPBE. In rev-vdW-DF2, all of them were too strong. RPBE's error is mostly that of NH₃ and two alkanes, which it binds too weakly or not at all. In rev-vdW-DF2, 7 differences between them of over 0.2 eV (0.61 on average) were 25% off, and 100% had the right sign. So rev-vdW-DF2 missed our pass mark (0.2 eV and 25%, with differences under 50% off and 85% right in sign). Trends between faces are barely tested. No measured case had a halogen, a precursor or a large ligand, or was on Mo or a compound."], "this_network": {"fragments": 93, "steps": {"with a saddle": 132, "with no saddle on their lowest proposed path": 1, "with an estimated top": 5, "dropped, since a fragment of theirs falls apart by itself": 1}, "layers": 18}, "how_steps_are_given": "Each functional's list is the reaction energy and the barrier (electronic, in eV), and log10 of the rate constant per second at 200, 300 and 400 °C. All are for the bare face, and count from reactants that lie apart, so crowding changes them. A rate is the constant times each reactant's coverage, and a landing's is for one site at its dose's pressure. The bonds and the prefactor are rev-vdW-DF2's, and the prefactor goes with the electronic barrier at 300 °C. The lists of fastest steps rank only scissions, chosen transfers and desorption, and not additions or most other reverse steps, which may be faster.", "cycle": {"simulation": "rev-vdW-DF2's at 175 °C", "outcome": "self-limited growth, off the film's composition; a dose converts or removes nearly all of the main solid within reach, so the amounts may depend on that assumed depth", "its last cycle's balance for each Ni atom, to two figures, without traces but with side reactions, which an endless supply of gas can make huge": "Ni(tmeda)Cl2(g) + 0.89 Si3H8(g) → NiSi2(s) + 0.99 tmeda(g) + 0.28 SiCl4(g) + 0.12 SiHCl3(g) + 0.24 SiCl2(g) + 3.5 H2(g)", "doubt": "For its gases to leave at 175 °C, the model's crowding has to weaken their binding: SiCl2's by at least 1.0 eV. On a real face they may stay, or react in another way.", "route": "One closed route along that cycle's net flows, for one unit of NiSi2. Others run beside it, so its net reaction needn't be the balance.", "net": {"reaction": "Ni(tmeda)Cl2(g) + 5/6 Si3H8(g) → NiSi2(s) + tmeda(g) + 1/2 SiCl4(g) + 10/3 H2(g)", "electronic energy, and free energy at 200, 300 and 400 °C with each gas at 1 bar, in eV": {"rev-vdW-DF2": [-2.5, -4.31, -4.63, -4.96], "r²SCAN+rVV10": [-1.84, -3.65, -3.97, -4.3], "optB88-vdW": [-2.07, -3.88, -4.21, -4.54], "RPBE": [-2.18, -3.99, -4.31, -4.64]}, "agreement": "The functionals agree on the sign at 300 °C, where they differ by up to 0.66 eV, or 15% of its mean size.", "by_other_methods": {"about": "Enthalpy at 298 K, partly from measurement. The gases and the solid's free atoms are in each method, in Gaussians, with rev-vdW-DF2's vibrations. The atoms condense by their elements' measured enthalpies of sublimation (CRC Handbook, 2000), and a compound forms from its elements in rev-vdW-DF2. It has no spin–orbit coupling, whose lowering of a heavy atom would put deposition further downhill. No rate or simulation uses it. Against the tabulated enthalpies of 12 reductions of gaseous halides and oxides by H₂, the mean absolute error was 0.46 eV (20% of the mean size) in ωB97M-V, 0.55 (23%) in ωB97M(2) and 0.35 (15%) in CCSD(T). So ωB97M-V missed our pass mark (0.5 eV and 15%). On the 26 reactions by which the slabs' methods were checked, the mean absolute error was 0.72 eV (21% of the mean size) in ωB97M-V, 0.85 (25%) in ωB97M(2) and 0.32 (9.4%) in CCSD(T). On the 3 that burn ligands, the mean absolute error was 1.68 eV (2.7% of the mean size) in ωB97M-V, 1.68 (2.7%) in ωB97M(2) and 0.32 (2.1%) in CCSD(T) (on the 1 that gave a value). No scored case had Rh or Ir. The double hybrid ωB97M(2) can break down on Ni and Co complexes: it gives 4.0 eV for Ni(CO)4 → Ni + 4 CO, over twice CCSD(T)'s 1.9. No scored case had Co.", "enthalpy_at_25_°C_eV": {"CCSD(T)": -1.92, "ωB97M-V": -2.06, "ωB97M(2)": -1.82}}}, "doses": [{"dose": "Ni(tmeda)Cl2", "sum": "Ni(tmeda)Cl2(g) + 2 Cl* + 1/2 Si* → NiCl2* + tmeda(g) + 1/2 SiCl4(g)", "steps": [{"step": "Ni(tmeda)Cl2(g) → Ni(tmeda)Cl2*", "rev-vdW-DF2": [-2.59, 0.0, 3.7, 3.7, 3.6], "r²SCAN+rVV10": [-2.32, 0.0, 3.7, 3.7, 3.6], "optB88-vdW": [-2.69, 0.0, 3.7, 3.7, 3.6], "RPBE": [-0.89, 0.0, 3.7, 3.7, 3.6]}, {"step": "Ni(tmeda)Cl2* → NiCl2* + tmeda*", "note": "Its top isn't a converged saddle, but is held where a learned potential's was.", "rev-vdW-DF2": [-1.69, 11.0, 11.4, 11.7], "r²SCAN+rVV10": [-1.7, 0.0, 13.0, 13.1, 13.1], "optB88-vdW": [-1.54, 0.2, 11.4, 11.7, 11.9], "RPBE": [-1.35, 0.24, 11.0, 11.4, 11.6], "log10_prefactor": 13.4}, {"step": "tmeda* → tmeda(g)", "rev-vdW-DF2": [2.47, 2.47, -5.6, -1.3, 1.7], "r²SCAN+rVV10": [2.81, 2.81, -9.2, -4.2, -0.8], "optB88-vdW": [2.56, 2.56, -6.5, -2.0, 1.1], "RPBE": [0.77, 0.77, 12.6, 13.1, 13.1], "log10_prefactor": 20.5}, {"step": "Cl* + Si* → SiCl*", "times": "1/2", "rev-vdW-DF2": [0.21, 0.54, 7.1, 8.1, 8.8], "r²SCAN+rVV10": [0.26, 0.58, 6.7, 7.8, 8.5], "optB88-vdW": [0.17, 0.53, 7.2, 8.2, 8.9], "RPBE": [-0.03, 0.49, 7.6, 8.5, 9.2], "bonds_at_the_saddle": "Si–Cl 2.28 Å", "log10_prefactor": 12.8}, {"step": "SiCl* + Cl* → SiCl2*", "times": "1/2", "rev-vdW-DF2": [0.13, 0.24, 9.9, 10.3, 10.6], "r²SCAN+rVV10": [0.01, 0.18, 10.5, 10.8, 11.1], "optB88-vdW": [0.16, 0.25, 9.8, 10.2, 10.5], "RPBE": [0.35, 0.44, 7.7, 8.5, 9.1], "bonds_at_the_saddle": "Si–Cl 2.75 Å", "log10_prefactor": 12.4}, {"step": "SiCl2* + Cl* → SiCl3*", "times": "1/2", "rev-vdW-DF2": [0.22, 0.44, 7.8, 8.7, 9.2], "r²SCAN+rVV10": [0.31, 0.43, 7.9, 8.7, 9.3], "optB88-vdW": [0.08, 0.44, 7.7, 8.6, 9.2], "RPBE": [0.03, 0.42, 8.0, 8.8, 9.3], "bonds_at_the_saddle": "Si–Cl 2.92 Å", "log10_prefactor": 12.5}, {"step": "SiCl3* + Cl* → SiCl4*", "times": "1/2", "rev-vdW-DF2": [1.15, 1.55, -4.1, -1.2, 0.8], "r²SCAN+rVV10": [1.18, 1.62, -4.9, -1.9, 0.2], "optB88-vdW": [1.1, 1.54, -4.0, -1.1, 0.9], "RPBE": [1.02, 1.52, -3.9, -1.0, 1.0], "bonds_at_the_saddle": "Si–Cl 2.08 Å", "log10_prefactor": 12.4}, {"step": "SiCl4* → SiCl4(g)", "times": "1/2", "rev-vdW-DF2": [0.95, 0.95, 6.8, 8.4, 9.4], "r²SCAN+rVV10": [1.14, 1.14, 4.7, 6.6, 8.0], "optB88-vdW": [0.99, 0.99, 6.4, 8.0, 9.1], "RPBE": [-0.09, 0.0, 13.0, 13.1, 13.1], "log10_prefactor": 16.7}]}, {"dose": "Si3H8", "sum": "NiCl2* + 5/6 Si3H8(g) → NiSi2(s) + 10/3 H2(g) + 2 Cl* + 1/2 Si*", "steps": [{"step": "Si3H8(g) → Si3H8*", "times": "5/6", "rev-vdW-DF2": [-3.5, 0.0, 4.9, 4.9, 4.8], "r²SCAN+rVV10": [-3.94, 0.0, 4.9, 4.9, 4.8], "optB88-vdW": [-3.22, 0.0, 4.9, 4.9, 4.8], "RPBE": [-2.22, 0.0, 4.9, 4.9, 4.8]}, {"step": "Si3H8* → SiH3SiH2SiH2* + H*, with no saddle by assumption", "times": "5/6", "note": "Many starts of Si3H8* fell apart as they relaxed on the learned potential PET-MAD, so the simulation lets it split and rejoin with no saddle, beside any path that has one. DFT didn't test that.", "reaction_energy_eV": {"rev-vdW-DF2": -0.68, "r²SCAN+rVV10": -0.74, "optB88-vdW": -0.48, "RPBE": -0.65}}, {"step": "SiH3SiH2SiH2* → SiH2SiH2* + SiH3*", "times": "5/6", "rev-vdW-DF2": [-0.64, 0.18, 10.9, 11.2, 11.4], "r²SCAN+rVV10": [-0.84, 0.11, 11.6, 11.8, 11.9], "optB88-vdW": [-0.59, 10.3, 10.7, 11.0], "RPBE": [-0.49, 0.28, 9.8, 10.3, 10.6], "bonds_at_the_saddle": "Si–Si 3.46 Å", "log10_prefactor": 12.7}, {"step": "NiCl2* → NiCl* + Cl*", "rev-vdW-DF2": [-0.18, 0.22, 10.5, 10.9, 11.2], "r²SCAN+rVV10": [-0.25, 0.22, 10.4, 10.8, 11.1], "optB88-vdW": [-0.13, 0.24, 10.2, 10.7, 11.0], "RPBE": [-0.12, 0.22, 10.4, 10.8, 11.1], "bonds_at_the_saddle": "Ni–Cl 2.87 Å", "log10_prefactor": 12.8}, {"step": "SiH2SiH2* → 2 SiH2*", "times": "5/6", "rev-vdW-DF2": [0.06, 0.53, 7.5, 8.4, 9.1], "r²SCAN+rVV10": [-0.06, 0.48, 7.9, 8.8, 9.4], "optB88-vdW": [0.18, 0.58, 7.0, 8.0, 8.8], "RPBE": [0.16, 0.58, 7.0, 8.0, 8.8], "bonds_at_the_saddle": "Si–Si 2.90 Å", "log10_prefactor": 13.1}, {"step": "NiCl* → Ni* + Cl*", "rev-vdW-DF2": [0.12, 0.25, 9.9, 10.3, 10.7], "r²SCAN+rVV10": [0.35, 8.9, 9.5, 10.0], "optB88-vdW": [0.05, 0.2, 10.4, 10.8, 11.1], "RPBE": [0.07, 0.21, 10.3, 10.7, 11.0], "bonds_at_the_saddle": "Ni–Cl 3.02 Å", "log10_prefactor": 12.6}, {"step": "SiH3* → SiH2* + H*", "times": "5/6", "rev-vdW-DF2": [0.37, 0.37, 9.9, 10.5, 11.0], "r²SCAN+rVV10": [0.43, 0.43, 9.4, 10.1, 10.7], "optB88-vdW": [0.39, 0.41, 9.6, 10.3, 10.8], "RPBE": [0.35, 0.37, 9.9, 10.5, 11.0], "bonds_at_the_saddle": "Si–H 2.37 Å", "log10_prefactor": 13.8}, {"step": "SiH2* → SiH* + H*", "times": "5/2", "rev-vdW-DF2": [0.03, 0.34, 10.3, 10.8, 11.2], "r²SCAN+rVV10": [0.02, 0.41, 9.5, 10.2, 10.7], "optB88-vdW": [0.06, 0.37, 9.9, 10.5, 10.9], "RPBE": [-0.06, 0.3, 10.6, 11.1, 11.5], "bonds_at_the_saddle": "Si–H 2.30 Å", "log10_prefactor": 13.8}, {"step": "SiH* → Si* + H*", "times": "5/2", "rev-vdW-DF2": [-0.02, 0.22, 11.4, 11.7, 12.0], "r²SCAN+rVV10": [0.17, 0.29, 10.7, 11.1, 11.5], "optB88-vdW": [0.01, 0.29, 10.7, 11.2, 11.5], "RPBE": [-0.05, 0.37, 9.9, 10.5, 10.9], "bonds_at_the_saddle": "Si–H 1.91 Å", "log10_prefactor": 13.7}, {"step": "2 H* → H2*", "times": "10/3", "rev-vdW-DF2": [-0.04, 0.4, 9.3, 10.1, 10.7], "r²SCAN+rVV10": [-0.05, 0.37, 9.7, 10.4, 10.9], "optB88-vdW": [-0.09, 0.4, 9.4, 10.2, 10.7], "RPBE": [-0.01, 0.47, 8.7, 9.6, 10.2], "bonds_at_the_saddle": "H–H 1.59 Å", "log10_prefactor": 13.7}, {"step": "H2* → H2(g)", "times": "10/3", "rev-vdW-DF2": [0.58, 0.58, 9.0, 9.9, 10.6], "r²SCAN+rVV10": [0.73, 0.73, 7.4, 8.6, 9.5], "optB88-vdW": [0.52, 0.52, 9.7, 10.5, 11.1], "RPBE": [0.37, 0.37, 11.2, 11.7, 12.1], "log10_prefactor": 15.0}, {"step": "Ni* → Ni(s)", "reaction_energy_eV": {"rev-vdW-DF2": -0.06, "r²SCAN+rVV10": -0.2, "optB88-vdW": -0.02, "RPBE": 0.08}}, {"step": "1/2 Ni(s) + Si* → 1/2 NiSi2(s)", "times": "2", "reaction_energy_eV": {"rev-vdW-DF2": -0.05, "r²SCAN+rVV10": -0.16, "optB88-vdW": -0.03, "RPBE": 0.04}}]}]}, "competing_reactions": {"fastest_steps_of_each_reactant_and_ligand": {"Ni(tmeda)Cl2*": [{"step": "Ni(tmeda)Cl2* → NiCl2* + tmeda*", "values": "as above"}, {"step": "Ni(tmeda)Cl2* → Ni(tmeda)Cl* + Cl*", "rev-vdW-DF2": [-1.38, 0.33, 10.1, 10.7, 11.2], "r²SCAN+rVV10": [-1.44, 0.03, 13.0, 13.1, 13.1], "optB88-vdW": [-1.18, 0.28, 10.6, 11.2, 11.5], "RPBE": [-0.93, 0.26, 10.9, 11.3, 11.7], "bonds_at_the_saddle": "Ni–Cl 3.02 Å", "log10_prefactor": 13.6}, {"step": "Ni(tmeda)Cl2* → Ni(CH3N(CH3)CH2CHN(CH3)CH3)Cl2* + H*", "rev-vdW-DF2": [-0.89, 0.75, 8.5, 9.6, 10.4], "r²SCAN+rVV10": [-0.89, 0.9, 6.9, 8.2, 9.2], "optB88-vdW": [-0.69, 0.86, 7.2, 8.5, 9.5], "RPBE": [-0.22, 1.0, 5.7, 7.3, 8.4], "bonds_at_the_saddle": "C–H 1.89 Å", "log10_prefactor": 16.1}, {"step": "Ni(tmeda)Cl2* → Ni(tmeda)Cl2(g)", "rev-vdW-DF2": [2.59, 2.59, -9.0, -4.4, -1.2], "r²SCAN+rVV10": [2.32, 2.32, -6.1, -2.0, 0.9], "optB88-vdW": [2.69, 2.69, -10.1, -5.3, -1.9], "RPBE": [0.89, 0.89, 9.1, 10.6, 11.6], "log10_prefactor": 18.4}], "Si3H8*": [{"step": "Si3H8* → SiH3SiH2* + SiH3*", "note": "Its lowest proposed path had no saddle. Any further barrier is the height of a pose on that path over the lowest one.", "rev-vdW-DF2": [-1.29, 0.0, 13.0, 13.1, 13.1], "r²SCAN+rVV10": [-1.56, 0.0, 13.0, 13.1, 13.1], "optB88-vdW": [-1.07, 0.0, 13.0, 13.1, 13.1], "RPBE": [-1.13, 0.0, 13.0, 13.1, 13.1], "log10_prefactor": 13.1}, {"step": "Si3H8* → SiH3SiH2SiH2* + H*", "rev-vdW-DF2": [-0.68, 0.02, 13.0, 13.1, 13.1], "r²SCAN+rVV10": [-0.74, 0.02, 13.0, 13.1, 13.1], "optB88-vdW": [-0.48, 0.03, 12.9, 13.0, 13.0], "RPBE": [-0.65, 0.03, 13.0, 13.0, 13.0], "bonds_at_the_saddle": "Si–H 2.10 Å", "log10_prefactor": 13.3}, {"step": "Si3H8* → SiH3SiHSiH3* + H*", "rev-vdW-DF2": [-0.78, 0.49, 8.8, 9.7, 10.3], "r²SCAN+rVV10": [-0.99, 0.52, 8.5, 9.4, 10.1], "optB88-vdW": [-0.46, 0.48, 8.9, 9.8, 10.4], "RPBE": [-0.66, 0.29, 10.9, 11.4, 11.8], "bonds_at_the_saddle": "Si–H 2.59 Å", "log10_prefactor": 14.0}, {"step": "Si3H8* → Si3H8(g)", "rev-vdW-DF2": [3.5, 3.5, -18.2, -11.7, -7.2], "r²SCAN+rVV10": [3.94, 3.94, -22.9, -15.6, -10.5], "optB88-vdW": [3.22, 3.22, -15.2, -9.2, -5.1], "RPBE": [2.22, 2.22, -4.6, -0.5, 2.4], "log10_prefactor": 19.0}], "tmeda*": [{"step": "tmeda* → CH3N(CH3)CH2CHN(CH3)CH3* + H*", "rev-vdW-DF2": [0.39, 1.18, 2.7, 4.7, 6.0], "r²SCAN+rVV10": [0.36, 1.16, 3.0, 4.8, 6.2], "optB88-vdW": [0.49, 1.34, 1.1, 3.3, 4.9], "RPBE": [0.48, 1.32, 1.3, 3.5, 5.0], "bonds_at_the_saddle": "C–H 1.54 Å", "log10_prefactor": 15.1}, {"step": "tmeda* → tmeda(g)", "values": "as above"}]}, "the_precursor_alone": {"about": "One dose and purge of the precursor on the clean face at 400 °C, in rev-vdW-DF2's simulation.", "gases_given_off_less_taken_up_per_nm2": {"Ni(tmeda)Cl2(g)": -15, "tmeda(g)": 12, "H2(g)": 5.1, "SiCl4(g)": 5.0, "HCl(g)": 2.4, "HCN(g)": 1.5, "CH3N(CH3)CHCHN(CH3)CH3(g)": 1.4}, "left_on_each_nm2": {"Ni*": 3.8, "NiCl2*": 2.8, "C2*": 1.2, "Cl*": 0.53, "NiCl*": 0.11}, "one_of_its_routes": "Ni(tmeda)Cl2(g) → NiCl2* + tmeda(g)", "steps": [{"step": "Ni(tmeda)Cl2(g) → Ni(tmeda)Cl2*", "values": "as above"}, {"step": "Ni(tmeda)Cl2* → NiCl2* + tmeda*", "values": "as above"}, {"step": "tmeda* → tmeda(g)", "values": "as above"}]}, "by_thermodynamics": {"about": "Each reactant's most favourable overall reaction by itself or with the film, whatever its rate, among the calculated solids and this network's gases, by rev-vdW-DF2's free energy at 300 °C.", "Ni(tmeda)Cl2": {"reaction": "74/7 Ni2Si(s) + Ni(tmeda)Cl2(g) → 5/7 Ni31Si12(s) + 1/2 Si3N4(s) + 2 C(s) + 1/2 SiCl4(g) + 4 CH4(g)", "electronic energy, and free energy at 200, 300 and 400 °C with each gas at 1 bar, in eV": {"rev-vdW-DF2": [-4.79, -7.53, -8.01, -8.48], "r²SCAN+rVV10": [-4.49, -7.23, -7.71, -8.18], "optB88-vdW": [-5.32, -8.06, -8.54, -9.01], "RPBE": [-4.91, -7.65, -8.13, -8.6]}, "agreement": "The functionals agree on the sign at 300 °C, where they differ by up to 0.83 eV, or 10% of its mean size."}, "Si3H8": {"reaction": "3 Ni2Si(s) + Si3H8(g) → 6 NiSi(s) + 4 H2(g)", "electronic energy, and free energy at 200, 300 and 400 °C with each gas at 1 bar, in eV": {"rev-vdW-DF2": [-1.95, -3.32, -3.57, -3.83], "r²SCAN+rVV10": [-1.71, -3.09, -3.33, -3.59], "optB88-vdW": [-1.64, -3.01, -3.25, -3.51], "RPBE": [-1.15, -2.53, -2.77, -3.03]}, "agreement": "The functionals agree on the sign at 300 °C, where they differ by up to 0.80 eV, or 25% of its mean size."}}, "decomposition_in_the_gas": {"method": "Single points in Gaussian bases in our DFT code, on PBE0-D3(BJ) structures, for the single steps that a search with the learned potential OrbMol-v2 found likeliest. Saddles have transition-state theory's rates, and bonds that break without one a ceiling, from rejoining at every collision. The rates are for 10 Pa of the vapour in 100 Pa of N2, and are forward ones alone, so less is lost where the products rejoin. Surfaces, chains and routes of several steps aren't counted, and can be far faster. Against 5 measured rates of silanes' and aluminium alkyls' eliminations at high pressure, the rates were off by a mean factor of 18.1 in ωB97M-V, 19.8 in PBE0-D3(BJ) and 86.0 in r²SCAN-D4. As free-energy barriers, in ωB97M-V, 8 differences between them of over 0.2 eV (0.68 on average) were 29% off, and 100% had the right sign. So ωB97M-V missed our pass mark (tenfold, with differences under 50% off and 85% right in sign). No transition metal's rate was checked, nor the slowing at low pressure. These rates aren't in the simulation.", "Ni(tmeda)Cl2": {"fastest_at_400_°C": "Ni(tmeda)Cl2 → NiCl2 + tmeda", "doubts": ["Some of these results are doubtful; see the notes after them."], "log10 of a ceiling on the calculated channels' forward rate per second at 200, 300 and 400 °C": {"ωB97M-V": [-6.5, -2.2, 0.9], "PBE0-D3(BJ)": [-5.7, -1.5, 1.4], "r²SCAN-D4": [-5.7, -1.4, 1.5], "ωB97M(2)": [-7.6, -3.0, 0.1], "CCSD(T)": [-9.4, -4.5, -1.1]}, "notes_on_the_results": {"doubts": ["ωB97M-V's energy of Ni(tmeda)Cl2 → NiCl2 + tmeda is 26 kJ/mol below CCSD(T)'s 269 (both electronic), so the main value is unsure."]}}, "Si3H8": {"fastest_at_400_°C": "Si3H8 → SiH3SiH + SiH4", "log10 of a ceiling on the calculated channels' forward rate per second at 200, 300 and 400 °C": {"ωB97M-V": [-6.4, -2.3, 0.6], "PBE0-D3(BJ)": [-8.8, -4.2, -1.2], "r²SCAN-D4": [-8.9, -4.2, -1.1], "ωB97M(2)": [-6.9, -2.7, 0.2], "CCSD(T)": [-7.0, -2.7, 0.2]}}}}, "simulated_growth": {"about": "Simulated every 25 °C. Growth is the metal's atoms a nm² in the last cycle, and counts from 0.15. It's unlimited, as in chemical vapour deposition, if it's over 30 or if a dose of the precursor by itself still deposits over a quarter as much after 200 to 1,900 s of it, on the shared steps, which lack any traps or routes that this cycle's add. That deposit may then still be changing, by tenfold or more. What one reactant deposits otherwise is named at about that share, and etching is a net loss of the metal. Such rates assume an endless supply of gas. Self-limited growth needn't be saturated, since the cycle may clear the residues that stop a reactant by itself. A window is where growth is self-limited, the metal's share of the deposit is within 9 at.% of the film's, the precursor doesn't go on depositing with its residues, and no foreign solid is named. One is named only if it's favoured at the end of every dose (in unlimited growth, of the precursor's), among the elements and the incomplete set of compounds, nearly all binary, that were calculated. The face also has to hold over one atom a nm² of each of its foreign elements, even if only in whole ligands, so a solid may be favoured within a window too. Of several, the one that gains most for each of its atoms is named, though another may be more stable. Where the cycles swing, and no solid passes that test in all of them, one that passes it in over half of them is named. All four functionals put every checked deposition from a halide, a carbonyl or RuO4 too far uphill, by about half of its enthalpy's mean size, so a lack of growth, or etching, may be false even where they agree.", "doubt": "Any metal from the precursor by itself grows at this compound face's rates, though it would soon cover the face, so such growth may be false. The precursor's carbon has no sink in the model's main runs, so any that stays shuts the face, and limits the growth by assumption. A lack of deposition by the precursor alone, or a window's upper end, is therefore no sign that it's stable. In the other limit, if its carbon can also become graphite with no barrier, which may be too easy, the precursor alone first goes on depositing at 350 °C in rev-vdW-DF2. Only bare C atoms and chains become graphite, so any other fragments can jam the face, and delay that by over 100 K. NiCl2 leaves as fast as its vapour pressure in the model allows at 350 to 375 °C in r²SCAN+rVV10. That rate is an upper bound, and the pressure can be several powers of ten off, so any etching, onset or end of growth there is unsure. Each functional takes free Ni(tmeda)Cl2 at its own lowest spin, with 0 unpaired electrons in rev-vdW-DF2, but 2 in r²SCAN+rVV10 and 2 in RPBE. On the face they all began from rev-vdW-DF2's spin, so one that favours another may bind it too weakly, by up to several tenths of an eV. At 50 °C in r²SCAN+rVV10 the cycles don't settle, but swing, and their mean is given. Such swings need the model's uniform layer, and may not be real. In rev-vdW-DF2 at 50 to 400 °C a dose converts or removes nearly all of the main solid in the one layer within reach, so with a deeper reach it might go on. Near or below the simulated amounts of Si*, DFT's layers rebuild the face or react, so their saturation is unsure, and a real face may go on reacting.", "rev-vdW-DF2": {"outcomes": {"50 to 250 °C": "self-limited growth, off the film's composition; a dose converts or removes nearly all of the main solid within reach, so the amounts may depend on that assumed depth", "275 °C": "self-limited growth, off the film's composition, with solid C favoured; a dose converts or removes nearly all of the main solid within reach, so the amounts may depend on that assumed depth", "300 to 625 °C": "unlimited growth, off the film's composition, with solid C favoured; a dose converts or removes nearly all of the main solid within reach, so the amounts may depend on that assumed depth", "650 °C": "unlimited growth, off the film's composition, with solid C favoured"}, "°C": [100, 150, 200, 250, 300, 350, 400], "Ni in a cycle": [20, 24, 28, 29, 31, 46, 47], "Si in a cycle": [41, 47, 56, 58, 62, 92, 94], "Ni from the precursor alone, with no sink for its carbon": [0, 0, 0.014, 0.013, 0.073, 0.71], "Ni from the precursor alone, if its residues can form solids, and its carbon graphite, with no barrier": [0, 0, 0.014, 0.012, 0.074, 0.73], "C left in broken ligands by its first dose": [0.017, 0, 0.73]}, "r²SCAN+rVV10": {"outcomes": {"50 to 250 °C": "self-limited growth, off the film's composition; a dose converts or removes nearly all of the main solid within reach, so the amounts may depend on that assumed depth", "275 to 325 °C": "self-limited growth, off the film's composition, with solid C favoured; a dose converts or removes nearly all of the main solid within reach, so the amounts may depend on that assumed depth", "350 to 650 °C": "unlimited growth, off the film's composition, with solid C favoured; a dose converts or removes nearly all of the main solid within reach, so the amounts may depend on that assumed depth"}, "°C": [100, 150, 200, 250, 300, 350, 400], "Ni in a cycle": [16, 22, 24, 29, 29, 32, 49], "Si in a cycle": [33, 45, 47, 57, 58, 64, 99], "Ni from the precursor alone, with no sink for its carbon": [0, 0, 0, 0.021, 0, 0.011, 0.044], "Ni from the precursor alone, if its residues can form solids, and its carbon graphite, with no barrier": [0, 0, 0, 0.019, 0, 0.011, 0.045], "where_the_layer_swings_from_cycle_to_cycle_so_that_the_last_ones'_mean_is_given": "50 °C", "C left in broken ligands by its first dose": [0, 0.012, 0.01, 0.22, 0.99, 2.2]}, "optB88-vdW": {"outcomes": {"50 to 250 °C": "self-limited growth, off the film's composition; a dose converts or removes nearly all of the main solid within reach, so the amounts may depend on that assumed depth", "275 to 325 °C": "unlimited growth, off the film's composition; a dose converts or removes nearly all of the main solid within reach, so the amounts may depend on that assumed depth", "350 to 650 °C": "unlimited growth, off the film's composition, with solid C favoured; a dose converts or removes nearly all of the main solid within reach, so the amounts may depend on that assumed depth"}, "°C": [100, 150, 200, 250, 300, 350, 400], "Ni in a cycle": [21, 25, 27, 29, 44, 46, 45], "Si in a cycle": [42, 51, 54, 58, 88, 91, 89], "Ni from the precursor alone, with no sink for its carbon": [0, 0, 0, 0, 0.022, 0.075, 0.26], "Ni from the precursor alone, if its residues can form solids, and its carbon graphite, with no barrier": [0, 0, 0, 0, 0.022, 0.076, 0.27], "C left in broken ligands by its first dose": [0, 0, 0, 0.01, 0.15, 0.65, 1.5]}, "RPBE": {"outcomes": {"50 to 650 °C": "self-limited growth, off the film's composition; a dose converts or removes nearly all of the main solid within reach, so the amounts may depend on that assumed depth"}, "°C": [100, 150, 200, 250, 300, 350, 400], "Ni in a cycle": [17, 20, 20, 20, 20, 21, 20], "Si in a cycle": [35, 39, 40, 40, 40, 41, 41], "Ni from the precursor alone, with no sink for its carbon": [0, 0, 0, 0, 0, 0, 0], "Ni from the precursor alone, if its residues can form solids, and its carbon graphite, with no barrier": [0, 0, 0, 0, 0, 0, 0], "C left in broken ligands by its first dose": [0, 0, 0, 0, 0, 0, 0]}, "rev-vdW-DF2, if every adsorbate crowds every other": {"50 to 650 °C": "no growth of Ni2Si"}, "rev-vdW-DF2, if a metal atom can join or leave the film with one halogen, as at a kink": {"50 to 250 °C": "self-limited growth, off the film's composition; a dose converts or removes nearly all of the main solid within reach, so the amounts may depend on that assumed depth", "275 °C": "self-limited growth, off the film's composition, with solid C favoured; a dose converts or removes nearly all of the main solid within reach, so the amounts may depend on that assumed depth", "300 to 625 °C": "unlimited growth, off the film's composition, with solid C favoured; a dose converts or removes nearly all of the main solid within reach, so the amounts may depend on that assumed depth", "650 °C": "unlimited growth, off the film's composition, with solid C favoured"}}, "one_simulated_cycle": {"about": "Cycle 100 of rev-vdW-DF2's simulation at 175 °C, on each nm². Only the largest amounts are given.", "doses": [{"dose": "Ni(tmeda)Cl2", "gases_given_off_less_taken_up": {"Ni(tmeda)Cl2(g)": -26, "tmeda(g)": 26, "SiCl4(g)": 7.2, "SiCl2(g)": 3.5, "SiHCl3(g)": 0.56, "CH3N(CH3)CHCHN(CH3)CH3(g)": 0.25, "H2(g)": 0.03}, "left_after_its_purge": {"SiCl3*": 3.2, "NiCl2*": 3.1, "Cl*": 1.2, "Ni*": 0.052}, "change_in_solids": {"NiSi2(s)": -5.0, "Ni31Si12(s)": 0.82, "Ni3Si(s)": 0.67, "Ni2Si(s)": 0.21}}, {"dose": "Si3H8", "gases_given_off_less_taken_up": {"H2(g)": 91, "Si3H8(g)": -23, "SiCl2(g)": 2.7, "SiHCl3(g)": 2.6, "SiH2Cl2(g)": 0.7, "HCl(g)": 0.018, "C2H4(g)": 0.011}, "left_after_its_purge": {"Si*": 15, "Cl*": 2.6}, "change_in_solids": {"NiSi2(s)": 31, "Ni31Si12(s)": -0.82, "Ni3Si(s)": -0.67, "Ni2Si(s)": -0.21}}]}, "simulated_window_up_to_400_°C": {"rev-vdW-DF2": "none", "r²SCAN+rVV10": "none", "optB88-vdW": "none", "RPBE": "none", "agreement": "No functional has one.", "rev-vdW-DF2, if every adsorbate crowds every other": "none", "rev-vdW-DF2, if a metal atom can join or leave the film with one halogen, as at a kink": "none", "self-limited growth, without the window's other conditions": {"rev-vdW-DF2": "50 to 275 °C", "r²SCAN+rVV10": "50 to 325 °C", "optB88-vdW": "50 to 250 °C", "RPBE": "50 to 400 °C"}}}